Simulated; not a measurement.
{"formula": "NiCuZnGa", "space_group": "F-43m", "property": "Bader charges", "method": {"name": "r²SCAN, with Bader's analysis of the density", "program": "our DFT code", "known_error": "In our tests on over 100 crystals, our DFT code's and VASP's mean charges of an element differed by 0.01 e in the median, and by about 0.3 e at most, in perchlorates, where our DFT code's match a calculation with all the electrons."}, "notes": ["A Bader charge is not an oxidation state: in a salt it's usually smaller, and in an alloy it also counts how the atoms share the space.", "Our own script averages the atoms' charges, and gives any maximum of the density on a bond between two like atoms of a non-metal or metalloid to those atoms.", "Electrons between the atoms, as in an electride, count as an atom's unless the density has a maximum there."], "structure": {"cell": {"a": 5.8}, "sites": [["Ni", "4a", 0, 0, 0], ["Cu", "4b", 0.5, 0.5, 0.5], ["Zn", "4c", 0.25, 0.25, 0.25], ["Ga", "4d", 0.75, 0.75, 0.75]], "relaxed_in": "r²SCAN", "starting_structure": "a calculated one from the Open Quantum Materials Database"}, "values": {"mean_charges_e": {"Ni": -0.34, "Cu": -0.13, "Zn": 0.25, "Ga": 0.22}, "mean_basin_volumes_Å3": {"Ni": 12.6, "Cu": 12.0, "Zn": 11.5, "Ga": 12.7}}, "ground_state": {"method": "r²SCAN", "program": "our DFT code", "energy_above_hull_meV_per_atom": 55, "magnetic_order": "none"}, "run_times": {"this_property": ["Our DFT code, r²SCAN single point with Bader charges (4 atoms, 16×16×16 k-mesh): 16 s on 4 vCPUs (AMD EPYC)."]}}